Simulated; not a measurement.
{"formula": "FeZr2S4", "space_group": "Cm", "property": "refractive index and optical absorption", "method": {"name": "r²SCAN by independent particles, moved to HSE06's gap, without excitons, local fields, phonons or spin–orbit coupling", "program": "dft", "known_error": "We have no test on magnets, and in our tests on 54 other crystals with direct gaps over 1.2 eV, it missed the refractive index measured below the gap by 3% on average."}, "notes": ["In a magnet one shift for all transitions is crude, and those within an ion's own shell, which colour many such crystals, are missing. Its magnetic order, with its orbitals, has less symmetry than the given structure, and so adds to any difference between polarisations. Domains, or warmth, would average that part out.", "HSE06 can open a false gap in a magnetic chalcogenide, pnictide or intermetallic compound of V, Cr, Fe, Co or Ni that is really a metal, or make a real gap far too wide: in one of our tests three times the measured one.", "The onsets share the error of HSE06's gap. In our tests on 44 magnetic insulators of 3d metals, HSE06 missed the measured gap, mostly an edge of absorption, by 0.7 eV on average, and was usually too wide.", "The remaining notes are on the crystal's structure and ground state.", "r²SCAN's large moments can open a gap in a chalcogenide or pnictide of Fe, Co or Ni that is really a metal, as FeSe is, though a real gap may also be over twice as wide.", "r²SCAN can choose the wrong magnetic order, or give one to a crystal that really has none.", "r²SCAN puts the magnetic metals Cr, Fe and Co too low in energy beside many of their compounds, so this crystal's energy above the hull may be too high."], "caution": "The crystal's structure or ground state is in some doubt; see the notes after the results.", "values": {"refractive_index_at_long_wavelengths": 3.88, "electronic_permittivity": 15.1, "refractive_index_at_589_nm": 2.72, "refractive_index_at_589_nm_by_polarisation": {"at 12° from b": 2.4, "at 50° from c": 2.74, "at 22° from a": 3.03}, "birefringence_at_long_wavelengths": 0.157, "birefringence_at_589_nm": 0.638, "abbe_number": null, "onset_of_direct_absorption_at_1_per_μm_eV": 0.81, "onset_above_band_gap_eV": 0.11, "onset_of_direct_absorption_at_10_per_μm_eV": 1.22, "direct_absorption_at_589_nm_per_μm": 39, "efficiency_of_an_ideal_solar_cell_0.5_μm_thick_by_direct_absorption_percent": 20.6}, "structure": {"cell": {"a": 13.494, "b": 3.693, "c": 6.325, "beta": 117.74}, "sites": [["Fe", "2a", 0, 0, 0], ["Zr", "2a", 0.1819, 0, 0.859], ["Zr", "2a", 0.6765, 0, 0.3302], ["S", "2a", 0.0573, 0, 0.3978], ["S", "2a", 0.3055, 0, 0.3041], ["S", "2a", 0.5501, 0, 0.8729], ["S", "2a", 0.8042, 0, 0.804]], "relaxed_in": "r²SCAN", "starting_structure": "a calculated one from the Materials Project"}, "ground_state": {"method": "r²SCAN", "program": "dft", "energy_above_hull_meV_per_atom": 25, "magnetic_order": "antiferromagnetic"}, "notes_on_the_results": {"notes": ["Every transition is moved up by 0.36 eV, which makes the least direct gap 0.79 eV, as in HSE06. The band gap in HSE06 is 0.70 eV, and without phonons nothing is absorbed between the two.", "The transition across r²SCAN's least direct gap is weak: its Kane energy 2|p|²/m is 0.37 eV, as a mean over polarisations. The first transition at that point whose mean Kane energy is 1 eV or more lies 1.94 eV higher.", "Some polarisation reaches 1 per μm at 0.79 eV, and at 1.10 eV all of them do, a spread of 0.31 eV. The first polarisation lies at 42° from a and the last at 3° from b, 89° apart.", "Up to 8 eV, the mean ε₂, smoothed, has peaks of 19 at 1.7 eV and 7.8 at 6.2 eV.", "Light of 589 nm lies above the direct gap, so the index there is the real part of a complex one, which we haven't tested and which can change fast with the wavelength. The mean index doesn't rise from 656 nm to 486, where it is 3.12 and 2.89, so it has no Abbe number.", "Sunlight (AM1.5G) offers 60.8 mA/cm² above the band gap of 0.70 eV, of which a film 500 nm thick on a mirror, with no reflection at its front, absorbs 53.4 by direct transitions. With only the radiative loss of a perfect absorber with that gap, a film's efficiency would be 20.6%.", "The remaining notes are on the crystal's structure and ground state.", "Learned potentials relaxed some other structures of this formula and put them higher, and DFT didn't calculate them, so one may still be lower.", "A non-collinear magnetic order, of which none was calculated, is likely to be lower."]}, "run_times": {"this_property": ["HSE06 single point with band energies (14 atoms, 36 k-points, bands at 8 k-points, spin-polarised): 88 s on 16 vCPUs (AMD EPYC).", "PBEsol+U single point, 6 runs (14 atoms, 12 k-points, spin-polarised): 9 to 16 s each on 4 vCPUs (AMD EPYC), summing to 82 s.", "PBEsol+U search for the lowest filling of the orbitals (14 atoms, 12 k-points, spin-polarised, light settings): 23 s on 4 vCPUs (AMD EPYC).", "HSE06 single point with band energies (14 atoms, 36 k-points, bands at 8 k-points, spin-polarised): 10 min on 16 vCPUs (AMD EPYC).", "r²SCAN single point with independent-particle optics, 2 runs (14 atoms, 384 k-points, spin-polarised): 2.1 min (1 k-point for the optics, 48 empty bands) and 48 min (84 empty bands) on 16 vCPUs (AMD EPYC).", "Together these used 17 vCPU-hours."]}}